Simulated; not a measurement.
{"formula": "ZnInAlS4", "space_group": "I-4", "property": "band gap", "method": {"name": "HSE06, without phonons or spin–orbit coupling, but for the values that name the coupling", "program": "dft", "known_error": "In our tests on 150 semiconductors to which it gave 1 to 4 eV, HSE06 missed the measured gap by 0.3 eV on average, and was up to about 1 eV too narrow in ionic ones."}, "values": {"band_gap_eV": 3.17, "gap_type": "direct", "valence_top_at": "Γ", "conduction_bottom_at": "Γ", "least_direct_gap_eV": 3.17, "band_gap_with_spin_orbit_eV": 3.15}, "structure": {"cell": {"a": 5.389, "c": 10.817}, "sites": [["Zn", "2a", 0, 0, 0], ["In", "2c", 0, 0.5, 0.25], ["Al", "2d", 0, 0.5, 0.75], ["S", "8g", 0.2275, 0.2624, 0.6196]], "relaxed_in": "r²SCAN", "starting_structure": "a calculated one from the Alexandria database"}, "ground_state": {"method": "r²SCAN", "program": "dft", "energy_above_hull_meV_per_atom": 9, "band_gap_eV": 2.58, "magnetic_order": "none"}, "notes_on_the_results": {"notes": ["The gap with spin–orbit coupling is HSE06's, less the 0.02 eV that the coupling takes from the gap in r²SCAN on this structure."]}, "run_times": {"this_property": ["HSE06 single point with band energies (7 atoms, 75 k-points, bands at 4 k-points): 14 s on 16 vCPUs (AMD EPYC).", "r²SCAN+SOC single point with band energies (7 atoms, 75 k-points, with a search for the band edges over many further k-points): 15 s on 16 vCPUs (AMD EPYC).", "Together these used 7.7 vCPU-minutes.", "Of these, the runs added for a study of the band edges with spin–orbit coupling (methods run: r²SCAN+SOC) used 4.0 vCPU-minutes.", "A calculation may also rest on runs that weren't added for it."]}}